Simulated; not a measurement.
{"film": "amorphous In–Ga–Zn oxide (In:Ga:Zn = 1:2:1)", "defect": "one F in place of an O", "series": "F atoms in place of O in amorphous In–Ga–Zn oxide (In:Ga:Zn = 1:2:1), from site to site", "method": "Plane-wave PAW DFT in our DFT code, at the one k-point (¼, ¼, ¼) and at the film's own fixed lattice. r²SCAN found the structures, with the middle of a smooth cutoff at 330 eV in the searches and then at 540 eV. HSE06, DD-PBE0 and HISS are single points at those structures, at 510 eV. DD-PBE0 has 1/ε∞ = 0.287 of exact exchange, by the film's calculated ε∞, and HISS is a double range-separated hybrid. An even number of electrons was relaxed without spin, and then tested for a lower magnetic state in r²SCAN, but not in the hybrids. \"HSE06, relaxed\" is no single point, but has each structure converged again in HSE06. At each charge DFT relaxed starting structures about the site. Where a first round of those gave a form of the wanted sort, with an even number of electrons, a learned potential proposed more. The lowest form of that sort was taken, which needn't be the lowest in the cell. Where hops were searched, it then settled, step by step, into any lower minimum that it reaches with its charge kept, either over less than 0.2 eV or, if that minimum is no hop away, by a way no higher than its lowest hop. The film wasn't annealed about it. At +1 it's the ion F⁻ at the chosen O's site, or within 2.5 Å of it. At −1, r²SCAN searched for a form that traps two further electrons on metals, of which one lies within 4.2 Å of that site or of the ion. Where there is none, or the level (+1/−1) lies over the conduction edge, it's a shallow donor as far as this search shows, and any such trap is at most metastable. Its starts had the ion at or beside its site, so that form and level are for an ion that has had no time to diffuse away. Parting into a neutral vacancy and a distant ion is often lower, and is estimated apart, where both were calculated. That adds the vacancy's formation energy to that of the added ion that is its cell's lowest in r²SCAN, with no interaction or barrier. Charge 0 wasn't searched, since all three traps of one electron that we tested gave it to the band in a larger cell. A formation energy has the Fermi level at the same method's conduction edge, counts F from ½F₂ and O from ½O₂ at rest, and has Kumagai and Oba's correction for a charge's images. A level (q/q′) is the Fermi level at which those charges' lowest forms tie. Unless they say otherwise, levels are counted from the same method's conduction edge in the perfect cell, with its atoms at rest, so a positive one is in the band. The valence edge is that cell's highest filled level, and a level under it means that the holes would rather be in the band. Two charges' forms may lie at different places, and what is calculated from both then includes the energy of that move. The edges are from a 2×2×2 mesh through Γ. Electrons that spread over more than a quarter of the atoms are the band's, and give no value. Atoms' charges and spins, lengths and harmonic wavenumbers are r²SCAN's, the last with all but the defect's own atoms held. A free energy adds the ideal gases, those atoms' modes and an O₂'s spin states, less the chosen O's three modes for each O of the film that those atoms include or replace, and no other change in the film's vibrations or edges. To see whether the glass itself had relaxed, each of r²SCAN's forms was undone and relaxed, which can miss a gain. A form one hop away wasn't, and may include one. It's the end of a hop that was recorded, and others may end lower. In, Ga and Zn count as bonded to O, F or N within 2.65, 2.35 and 2.5 Å, and to Cl within 0.35 more. Two anions are bonded within 2.1 Å, or 2.3 with Cl. A metal's count of O leaves out an added O₂. Its bond to O is broken or made if it passes that length by 0.15 Å on both sides. Coordinates are in Å from the middle of the defect's anions, or from the O that has most of a lone hole, as are a form's distances to the chosen site and to other forms. The film's change leaves out any atom that is added or taken out, with its bonds.", "film's_making": "The film is modelled by 8 cubic, periodic and stoichiometric cells of 171 atoms, with no surface and no hydrogen of their own. A learned potential cooled each from a melt, at 10 K/ps from 1,900 to 700 K, at no pressure. r²SCAN relaxed the cells to zero pressure, though a cube keeps a shear stress of about 1 GPa, and aged them: it put a vacancy (neutral, and +2) or a proton at each O, or a hydride beside each metal atom, relaxed, undid that and relaxed again, and kept any form that was over 0.04 eV lower with no O–O or metal–metal bond. A wider search can still find lower ones. A sputtered or ALD film isn't made so, and its structure may differ.", "known_errors": "At 30 sites of ten such defects in three compositions, r²SCAN's search was repeated with up to twice the starts and other random shakes. Of their 55 forms, 51 kept their energy within 0.05 eV. The other four differed by 0.3 to 0.5 eV (20 to 35% of r²SCAN's mean gap), two each way, so a search can miss a lower form. The two that fell were among the five traps beside F or Cl, so the level (+1/−1) may well be too high, there by 0.15 eV. In cells four times as large, relaxed again in r²SCAN at the lower cutoff and with no new search, 55 formation energies moved by 0.13 eV, and 39 levels by 0.12 (root mean squares; both about 9% of that gap). Those of charged added O, of two holes and of two trapped electrons moved by up to 0.5. At the same structures, 16 r²SCAN levels differed in VASP by 0.04 eV, and 47 formation energies by 0.08 (root mean squares; 3 and 6% of that gap). From each method's conduction edge, 27 two-electron levels of added O, and of N, F or Cl in an O's place, lay on average 0.60 eV higher in r²SCAN than in the RPA with G₀W₀'s edge, and 0.42 higher in HSE06 (20 and 14% of G₀W₀'s gap). DD-PBE0's and HISS's differed from the RPA's by 2 and 4% of it (root mean squares).", "lab_check": "No energy or level of this defect in an amorphous film was compared with a measurement, so those and their trends with composition are unchecked. In crystals, the enthalpies of making ZnF₂ and GaF₃ from their metals' oxides and F₂, with O₂ given off, were compared with measured ones, at 298 K and with r²SCAN's harmonic modes. HSE06's were 2.5% off (0.05 eV for each F; a root mean square), within our bar of 0.2 eV, r²SCAN's and DD-PBE0's 3%, and HISS's 6%. In crystalline In₂O₃ and ZnO, r²SCAN's search found no form that traps further electrons. That agrees with measured films of In₂O₃ and (Mg,Zn)O, in which F is a shallow donor, though most of their F gives no carrier. HSE06's gap of amorphous InGaZnO₄ is 21% under measured ones, and DD-PBE0's and HISS's are 8 to 9% over.", "cell": {"atoms": "In18 Ga36 Zn18 O99", "side_Å": 13.03, "film's_density_g/cm³": 5.66}, "site": "cell 5, site 163 (InGaZn2), an O that was chosen at random, apart from its cell's others", "that_O_in_the_perfect_film": {"its_metals_(and_how_many_O_each_has)": "Ga at 1.88 Å (4 O), Zn at 2.03 Å (4 O), Zn at 2.12 Å (4 O), In at 2.32 Å (5 O)", "Bader_charge_e": -1.31, "electron's_potential_energy_over_the_mean_at_O_eV": -0.35, "atoms_within_3.5_Å_of_it_xyz": "O 0.00 0.00 0.00; Ga -1.83 -0.43 -0.09; Zn 0.41 1.89 0.63; Zn 1.32 -1.53 0.64; In 1.38 0.21 -1.85; O 1.61 2.11 -0.93; O -1.85 -2.22 0.26; O 2.06 -1.64 -1.21; O -2.27 0.15 -1.86; O -2.85 0.36 1.28; O 3.18 0.20 0.57; O 0.98 1.73 2.61; O 1.82 -1.08 2.52; Zn 0.32 0.03 3.34; O 0.17 -0.52 -3.39"}, "cell's_gap_eV": {"r²SCAN": 1.58, "HSE06": 2.73, "DD-PBE0": 3.8, "HISS": 3.62, "HSE06, relaxed": 2.77}, "calculated_static_permittivity_in_the_correction": 12.2, "charges": [{"charge": "+1", "starting_structures": "26", "it_is": "a fluoride ion", "its_anions": [{"atom": "F", "its_metals_(and_how_many_O_each_has)": "Ga at 1.90 Å (3 O), In at 2.40 Å (4 O)", "Bader_charge_e": -0.8}], "from_the_chosen_site_Å": 0.28, "film's_change": {"furthest_move": "Zn by 1.34 Å", "move_over_0.5_Å": "4 Zn and 1 In", "bonds_broken": "1 In–O and 3 Zn–O", "bonds_made": "1 In–O and 4 Zn–O"}, "atoms_within_3.5_Å_xyz": "F 0.00 0.00 0.00; Ga -1.83 -0.51 0.05; In 1.69 0.12 -1.70; O -2.15 0.08 -1.70; Zn 2.10 -1.62 0.88; O 1.68 2.06 -0.88; Zn 0.16 2.80 -0.03; O -1.65 -2.26 0.43; O -2.74 0.30 1.45; O 2.37 -1.75 -1.14; O 3.07 0.20 0.89; O 0.36 -0.61 -3.14; Ga -1.12 0.49 -3.27", "its_own_atoms'_wavenumbers_cm⁻¹": [407, 191, 147], "formation_energy_eV": {"r²SCAN": -0.78, "HSE06": -0.59, "DD-PBE0": -0.21, "HISS": -0.45, "HSE06, relaxed": -0.55}, "of_which_the_images'_correction_in_r²SCAN_eV": 0.1, "to_add_for_a_free_energy_eV": {"against": "1 bar of F₂ and 0.2 bar of O₂", "100 °C": -0.08}}, {"charge": "−1", "starting_structures": "40, of which 20 shared their charge with a band, or had no bond to hold it", "it_is": "a fluoride ion, with two electrons trapped near it", "its_anions": [{"atom": "F", "its_metals_(and_how_many_O_each_has)": "Zn at 1.95 Å (4 O), In at 2.16 Å (4 O)", "Bader_charge_e": -0.79}], "trapped_electrons": {"of_the_highest_filled_level": "Ga with 3 O has 24% (and gains 0.71 e), Zn with 3 O has 21% (and gains 0.37 e)", "closest_of_those_metals": "Ga–Zn at 2.58 Å, against 3.30 in the perfect film"}, "from_the_chosen_site_Å": 1.1, "film's_change": {"furthest_move": "Zn by 1.31 Å", "move_over_0.5_Å": "4 Zn, 3 O and 1 In", "bonds_broken": "1 In–O and 4 Zn–O", "bonds_made": "1 In–O and 3 Zn–O"}, "atoms_within_3.5_Å_xyz": "F 0.00 0.00 0.00; Zn 1.45 -0.67 1.11; In 1.13 0.94 -1.59; Ga -2.20 0.83 0.37; O -2.32 -1.03 0.69; O 2.04 -0.91 -1.50; O 2.49 1.08 1.14; O 0.96 2.86 -0.65; Zn 1.08 -2.59 -1.37; O -0.22 0.35 -3.09; Zn -1.48 -1.66 2.29; O 0.31 -2.40 2.12; Zn -1.01 3.12 0.16; O -2.80 0.82 -1.62; O 1.33 -0.21 3.11; O -0.27 -3.41 -0.30", "its_own_atoms'_wavenumbers_cm⁻¹": [356, 336, 163], "trapped_electrons'_Kohn–Sham_level_from_the_conduction_edge_eV": {"r²SCAN": -0.47, "HSE06": -1.06, "DD-PBE0": -1.98, "HISS": -1.54, "HSE06, relaxed": -1.08}, "formation_energy_eV": {"r²SCAN": 0.58, "HSE06": 0.37, "DD-PBE0": -0.11, "HISS": -0.05, "HSE06, relaxed": 0.34}, "of_which_the_images'_correction_in_r²SCAN_eV": 0.11, "to_add_for_a_free_energy_eV": {"against": "1 bar of F₂ and 0.2 bar of O₂"}}], "between_the_charges'_forms_in_r²SCAN_Å": {"+1 and −1": 1.1}, "levels_from_the_conduction_edge_eV": {"(+1/−1)": {"r²SCAN": 0.68, "HSE06": 0.48, "DD-PBE0": 0.05, "HISS": 0.2, "HSE06, relaxed": 0.45}}, "stablest_of_these_charges_at_the_conduction_edge,_before_any_hop": {"r²SCAN": "+1", "HSE06": "+1", "DD-PBE0": "+1", "HISS": "+1", "HSE06, relaxed": "+1"}, "those_methods_agree_on_it": true, "notes": ["At charge −1, in r²SCAN, the highest filled level lies within 0.55 eV of the conduction edge, so in a larger cell the band may take its electrons.", "At charge +1, the film doesn't go back once the defect is undone, but in r²SCAN stays 0.07 eV over where it began.", "At charge −1, the film doesn't go back once the defect is undone, but in r²SCAN stays 0.07 eV over where it began.", "In r²SCAN, HSE06, DD-PBE0, HISS and relaxed HSE06 it's a shallow donor here, unless the ion can leave its site behind, and this form at −1 is at most metastable."], "note_on_the_runs": "A run of rough relaxations has up to four, with the time of all and the steps of the longest.", "run_times": ["rough r²SCAN relaxations of a search, in our DFT code, 34 runs (171 atoms): 75 to 2,905 s each on 4 vCPUs (AMD EPYC, Intel Xeon).", "relaxations with a learned potential, and not DFT (171 atoms): 5 s on one shared H100.", "r²SCAN relaxation and single point, in our DFT code, 5 runs (171 atoms): 195 to 821 s each on 8 vCPUs (AMD EPYC, Intel Xeon).", "single points in HSE06, DD-PBE0, HISS, with the search for lower states, in our DFT code, 2 runs (171 atoms): 44 to 75 s each on one H100.", "HSE06 relaxation and single point, in our DFT code, 2 runs (171 atoms): 24 to 29 s each on one H100.", "r²SCAN force constants by finite differences, in our DFT code, 3 runs (171 atoms): 204 to 498 s each on 8 vCPUs (AMD EPYC, Intel Xeon).", "the molecule F₂ in each method, with its modes, in our DFT code (2 atoms): 127 s on 8 vCPUs (AMD EPYC).", "the molecule O₂ in each method, in our DFT code (2 atoms): 88 s on one H200.", "rough r²SCAN relaxations of a search, in our DFT code (171 atoms): 49 s on 8 vCPUs (AMD EPYC).", "single points in HSE06, DD-PBE0, HISS, with the search for lower states, in our DFT code (171 atoms): 51 s on one H200.", "HSE06 relaxation and single point, in our DFT code (171 atoms): 23 s on one H200.", "single points in r²SCAN, HSE06, DD-PBE0, HISS, with the search for lower states, in our DFT code (171 atoms): 123 s on one H200.", "single points in HSE06, with the search for lower states, in our DFT code (171 atoms): 34 s on one H200."]}